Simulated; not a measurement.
{"formula": "ZrMn4Si2", "space_group": "P4_2/mnm", "property": "optical response and colour of a metal", "method": {"name": "r²SCAN", "program": "dft", "known_error": "In our tests on 21 metals, its reflectance near 633 nm missed the measured one by 4 percentage points in the median, but by 19 to 28 in copper, TiN and AuAl₂, and in an earlier test by 38 in VN."}, "notes": ["The spectrum is that of independent particles, without local fields or spin–orbit coupling. The free electrons' damping isn't calculated, but taken as 0.1 eV. The transitions between bands are smeared by 0.1 eV, and their lifetimes, which would smooth peaks and dips, are left out.", "A reflectance is a flat surface's at normal incidence, and the colour is that of its mirror reflection in daylight. They and ε are means over polarisations. The film is free-standing and has that mean ε, and the sunlight is AM1.5G. The sphere is far smaller than the wavelength, and a value for a range is a mean over photon energy.", "These are the figures of the magnetic order that is given, and can change much with that order. The plasma energy and colour can be far off if the moments are false.", "The lowest plasmon is taken as the first energy at which ε₁ rises through zero with an ε₂ under 2, or under 5 if that zero is sharp. The strongest peak of energy loss can lie far higher. Over 8 eV ε₁ often grazes zero, so the plasmon can be many eV wide, and another zero could have counted. Its energy hasn't been tested against measurement.", "The remaining notes are on the crystal's structure and ground state.", "r²SCAN can give a metal moments that are too large, or that the real one lacks, and can choose the wrong order."], "values": {"unscreened_plasma_energy_of_free_electrons_eV": 2.42, "least_unscreened_plasma_energy_over_polarisations_eV": 2.31, "polarisation_of_plasmon_and_onset": "along c", "lowest_plasmon_eV": 18.02, "interband_onset_eV": null, "reflectance_percent": {"450 nm": 50, "550 nm": 51, "633 nm": 52, "650 nm": 53}, "permittivity_at_633_nm": {"ε1": 1.9, "ε2": 20}, "interband_ε2": {"0.5 eV": 66, "0.75 eV": 44, "1 eV": 36, "1.25 eV": 31, "1.5 eV": 26, "2 eV": 20, "3 eV": 14, "5 eV": 9.6}, "colour_CIELAB": {"L*": 77, "a*": 0, "b*": 1, "C*": 1}, "sunlight_absorbed_by_an_opaque_piece_percent": 44, "daylight_through_a_10_nm_film_percent": 23, "width_of_hyperbolic_range_eV": 0.0, "absorption_of_a_small_sphere_in_water_um2_per_um3": {"400 to 700 nm": 15, "700 to 1350 nm": 5.1}, "mean_interband_ε2_from_800_to_2500_nm": 37}, "structure": {"cell": {"a": 7.174, "c": 3.857}, "sites": [["Zr", "2a", 0, 0, 0], ["Mn", "8i", 0.1515, 0.5954, 0], ["Si", "4f", 0.2909, 0.2909, 0]], "relaxed_in": "r²SCAN", "starting_structure": "a calculated one, made by putting other elements into a structure from the Materials Project or the Crystallography Open Database and relaxing it with the learned potential PET-OMat"}, "ground_state": {"method": "r²SCAN", "program": "dft", "energy_above_hull_meV_per_atom": 39, "magnetic_order": "antiferromagnetic"}, "notes_on_the_results": {"notes": ["The free electrons' plasma energy is 2.42 eV (2.3 across c and 2.6 along c). The plasmon is given for light polarised along c, where the crystal conducts best. That polarisation's ε₁ first rises through zero at 0.91 eV, but with an ε₂ of 35 that is too damped to count as a plasmon. The lowest zero that is sharp, or has little loss, is the plasmon at 18.02 eV.", "For light polarised along c, the ε₂ of the transitions between bands is already over 1 at 0.3 eV, the lowest energy that is looked at, so no onset is given. A clear window, in which it stays under 1 just above the plasmon, is looked for only where the plasmon lies under 5 eV.", "At 633 nm, depending on the polarisation, it reflects 54% across c and 48% along c, a contrast of 6 points.", "The absorption of a small sphere of it in water has no strong, clear peak between 0.5 and 5 eV, but rises to 48 μm² per μm³ by 5 eV. The sphere's plasmon needs ε₁ near −3.5 and a small ε₂.", "From 1.19 eV to 1.71 eV, ε₁ is negative for one polarisation and positive for another, and that is the widest of several such stretches. But to count as hyperbolic it has to be larger in size than ε₂ in both, and no such range is 0.05 eV wide. Within that stretch it comes nearest at 1.44 eV, where ε is 4.3 + 28i across c and −3.8 + 25i along c."]}, "run_times": {"this_property": ["r²SCAN single point with independent-particle optics (14 atoms, 448 k-points, 112-point k-mesh for the optics, 193 bands, k·p interpolation between the k-points, spin-polarised): 67 s on 16 vCPUs (AMD EPYC)."]}}